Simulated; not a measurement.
{"formula": "Ni2Sc2O7", "space_group": "Fd-3m", "property": "large polarons", "method": {"name": "r²SCAN+U (U = 2.4 eV on Ni), by Fröhlich's model and Feynman's solution of it, from the band masses, the Born charges and the vibrations at Γ", "program": "dft", "known_error": "In our tests on six simple semiconductors and halides, the electrons' coupling lay within 20% of the value that follows from measurements in five (listed by Devreese, arXiv:cond-mat/0004497) and was half of it in CuCl (whose measured phonon we took from memory), and holes, edges of d or f bands and compounds of Pb, Bi or Po weren't tested."}, "notes": ["Masses are in electron masses, at the polar phonons' energy from each band edge, and α is the Fröhlich coupling. The model leaves out short-range forces, which can trap a carrier whatever its α.", "The remaining notes are on the crystal's structure and ground state.", "In a compound of low-spin Fe, Co or Ni without moments, the gap in r²SCAN+U can be too wide as well as too narrow."], "caution": "Some of these results are doubtful; see the notes after them.", "values": {"electron_frohlich_coupling": 0.81, "electron_polaron_binding_meV": 41, "electron_polaron_mass_m_e": 1.1, "hole_frohlich_coupling": 0.974, "hole_polaron_binding_meV": 49, "hole_polaron_mass_m_e": 1.6, "mean_longitudinal_polar_phonon_meV": 50}, "structure": {"origin_choice": 2, "cell": {"a": 9.452}, "sites": [["Ni", "16c", 0, 0, 0], ["Sc", "16d", 0.5, 0.5, 0.5], ["O", "8b", 0.375, 0.375, 0.375], ["O", "48f", 0.3351, 0.125, 0.125]], "relaxed_in": "r²SCAN+U (U = 2.4 eV on Ni)", "starting_structure": "a guess, made by putting other elements into another crystal's structure, and relaxing or resizing it with learned potentials"}, "ground_state": {"method": "r²SCAN+U", "program": "dft", "energy_above_hull_meV_per_atom": 43, "magnetic_order": "none"}, "notes_on_the_results": {"notes": ["ε∞ is 10.35 and ε₀ is 21.1, and 1/ε∞ − 1/ε₀, as a mean over directions, is 0.0492. The longitudinal polar modes that screen most lie between 28 and 90 meV. One mean stands for them only roughly.", "Electrons, at Γ: the conductivity mass is 0.94, and α uses ⟨√m⟩² = 0.93, over 2 bands. Summed over the polar modes, α is 0.81, and with a mean phonon of 50 meV the length √(ħ/2mω) is 9.1 Å. The polaron is bound by 40.8 meV, and its mass is 1.1. By direction and band, the masses run from about 0.53 to 1.8 or more, so one mass stands for them only roughly.", "Holes, at X: the conductivity mass is 1.3, and α uses ⟨√m⟩² = 1.3, over 2 bands. Summed over the polar modes, α is 0.97, and with a mean phonon of 50 meV the length √(ħ/2mω) is 7.5 Å. The polaron is bound by 49.2 meV, and its mass is 1.6.", "With so narrow a calculated gap, ε∞ and a light band's mass can be far off, and the polarons' values with them."]}, "run_times": {"this_property": ["r²SCAN+U DFPT Γ-point phonons, permittivity and Born charges with their ground state (22 atoms, 5×5×5 k-mesh, 8×8×8 k-mesh for the field's response in a reduced basis): 12 min on 16 vCPUs (Intel Xeon).", "r²SCAN+U single point with band energies, 2 runs (22 atoms, 6×6×6 k-mesh): 5 s (bands at 56 k-points) and 9 s (bands at 49 k-points) on 16 vCPUs (AMD EPYC).", "Together these used 3.4 vCPU-hours."]}}